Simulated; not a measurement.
{"formula": "Sc5Ir6Sn", "space_group": "Immm", "property": "Mössbauer parameters", "of": {"nucleus": "119Sn"}, "method": {"name": "r²SCAN", "program": "dft", "known_error": "In our tests its isomer shifts missed 27 measured ones by 0.12 mm/s on average, and its splittings were typically a quarter off, and too large for tin(II)."}, "notes": ["The parameters are for atoms at rest. Velocities are for the γ ray of 23.87 keV. The splitting has the sign of eQVzz, for the excited level's tabulated quadrupole moment Q of −132 mb (Stone, IAEA, INDC(NDS)-0833, 2021).", "The hyperfine field rests on the calculated magnetic order, leaves out its orbital and dipolar parts, and isn't given as a value. At Sb in Pd₂MnSb it was 15% too large (Phys. Rev. C 13, OSTI 7362589).", "The isomer shift is against CaSnO₃ or SnO₂, from the density at the nucleus by a straight line that is fitted to the measured shifts of 27 sites. How well it ranks similar crystals hasn't been tested.", "Spin–orbit coupling is left out, which can move the gradients at and beside Ir and Sn. In our tests it moved some heavy elements' by next to nothing, and Bi's in Bi₂Se₃ by over half.", "The gradients are those of the magnetic state, whose order, uneven filling of the orbitals or slight distortion can give a site a gradient or an asymmetry that the structure's symmetry forbids."], "caution": "The crystal's structure or ground state is in some doubt; see the notes after the results.", "structure": {"cell": {"a": 4.582, "b": 6.323, "c": 13.763}, "sites": [["Sc", "2a", 0, 0, 0], ["Sc", "4i", 0, 0, 0.3354], ["Sc", "4j", 0.5, 0, 0.1679], ["Ir", "4h", 0, 0.2543, 0.5], ["Ir", "8l", 0, 0.2484, 0.1675], ["Sn", "2d", 0.5, 0, 0.5]], "relaxed_in": "r²SCAN", "starting_structure": "a guess, made by putting other elements into another crystal's structure, and relaxing or resizing it with learned potentials"}, "values": {"sites": {"Sn": {"isomer_shift_mm_per_s": 1.17, "quadrupole_splitting_mm_per_s": -0.09, "Vzz_1e21_V_per_m2": 1.06, "asymmetry": 0.29, "Vzz_axis": "along b", "contact_hyperfine_field_T": null}}}, "ground_state": {"method": "r²SCAN", "program": "dft", "energy_above_hull_meV_per_atom": 33, "magnetic_order": "ferromagnetic", "kind_of_order_is_decided_in_this_method": false}, "notes_on_the_results": {"notes": ["At Sn the calculation gives a contact hyperfine field of +8.9 T, counted as positive along the crystal's net spin moment.", "By Löwdin's projections, Sn's valence shell holds 1.33 s and 2.99 p electrons, of which the p orbital along the axis of Vzz holds 0.97 electrons, and the two across it 1.01 each on average. These counts move charge from anions to cations, so they compare only between sites with like neighbours, and to about 0.03 electron. In our tests an imbalance of under 0.2 electron followed the gradient poorly. In a few test crystals an s electron was worth about +3.6 mm/s of shift, and a p electron −0.4.", "The remaining notes are on the crystal's structure and ground state.", "The magnetic order is undecided, since the lowest states are too close to rank with confidence. DFT often gives a metal weak moments that the real one lacks, so this one's may not be real.", "The moments vanish in a run with spin–orbit coupling, so the magnetic order that is given may exist only without it."]}, "run_times": {"this_property": ["r²SCAN single point with electric field gradients, 2 runs (12 atoms, spin-polarised): 46 s (480 k-points) and 57 s (960 k-points) on 16 vCPUs (AMD EPYC).", "r²SCAN single point (12 atoms, 480 k-points, spin-polarised): 51 s on 16 vCPUs (Intel Xeon).", "Together these used 41 vCPU-minutes."]}}